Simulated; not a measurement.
{"formula": "CuBr", "space_group": "F-43m", "property": "the electronic and static permittivities, Born charges and optical vibrations at Γ", "method": {"name": "the dielectric response, starting from the crystal as relaxed in PBEsol", "program": "our DFT code", "run_in": "PBEsol", "as_run": ["Our DFT code calculated the response to a field and the vibrations at Γ by perturbation theory in PBEsol, for the relaxed crystal. The k-mesh may be coarse for the vibrations. It wasn't refined further, since a small error in their forces would change the static permittivity by under 4%."], "by_quantity": ["birefringence: PBEsol, of the electrons alone, at long wavelengths; in size", "refractive index: PBEsol, of the electrons alone, at long wavelengths"], "in_general": "Perturbation theory gives the electronic permittivity and, except in most magnets, the Born charges. Where it can't take the ground state's functional, another stands in. Harmonic vibrations give the ions' part. Against measurements, r²SCAN's electronic permittivity was typically 5% off (HSE06's 2%), at worst 31% high or 66% low, and the top frequency 3%. Across 120 crystals, r²SCAN's static permittivity was typically 4% off below 20, and 21% above. Our DFT code gives the electrons' response and force constants. A repeat uses VASP. Our own scripts take slopes where runs give only forces or Berry phases, impose symmetry and sum rules, find the modes, and apply Gonze and Lee's formulas.", "caveats": ["In our tests r²SCAN's ε∞ was 7% above measurement in GaAs, but 29% in Cu₂O, whose band edge has d states."]}, "caution": "Some of these results are doubtful; see the notes after them.", "values": {"electronic_permittivity": 6.67, "static_permittivity": 8.7, "refractive_index": 2.583, "birefringence": 0, "lowest_optical_vibration_at_Γ_in_cm⁻¹": 144, "highest_vibration_at_Γ_without_the_longitudinal_shift_in_cm⁻¹": 144, "highest_vibration_at_Γ_with_the_longitudinal_shift_in_cm⁻¹": 165}, "structure": {"cell": {"a": 5.585}, "sites": [["Cu", "4a", 0, 0, 0], ["Br", "4c", 0.25, 0.25, 0.25]], "relaxed_in": "PBEsol", "starting_structure": "a measured one from the Crystallography Open Database"}, "notes_on_the_results": {"notes": ["Our DFT code calculated the response to a field and the vibrations at Γ by perturbation theory in PBEsol, for the relaxed crystal. The k-mesh may be coarse for the vibrations. It wasn't refined further, since a small error in their forces would change the static permittivity by under 4%.", "Electronic permittivity ε∞, with the ions held: 6.67. Well below the gap and above the vibrations, the mean gives a refractive index of 2.583. In PBEsol, whose gaps are usually too narrow, the least direct gap is only 0.43 eV, so the index and the figures that follow from it may be too large. In our tests r²SCAN's ε∞ was 7% above measurement in GaAs, but 29% in Cu₂O, whose band edge has d states.", "Born charges in e, as means over directions: Cu +1.15, Br −1.15.", "Static permittivity, with the ions free and the cell held: 8.72. The ions' part comes from the vibration at 144 cm⁻¹, whose kinetic energy is 56% Cu and 44% Br.", "Optical vibrations at Γ, without the longitudinal shift, in cm⁻¹: 144* (×3). Those marked * are infrared-active. With the field that a long polar wave brings, the highest frequency in any direction is 165 cm⁻¹."], "on_the_method": {"caveats": ["In PBEsol, whose gaps are usually too narrow, the least direct gap is only 0.43 eV, so the index and the figures that follow from it may be too large."]}}, "run_times": {"this_calculation": ["Our DFT code, PBEsol DFPT Γ-point phonons, permittivity and Born charges with their ground state (2 atoms, 1,024 k-points, 4,704-point non-uniform k-mesh for the field's response in a reduced basis): 6.8 min on 4 vCPUs (Intel Xeon)."]}}